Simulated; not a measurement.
{"formula": "Cs3CeCu2Cl9", "space_group": "P-3m1", "property": "relaxed structure and formation energy", "method": {"name": "r²SCAN+rVV10", "program": "dft", "known_error": "On compounds with a large volume per atom in our tests, it missed measured formation enthalpies by 0.06 eV per atom and volumes by 1.7% on average. Its competing phases and elements may have used any of our builds. Put on one zero, their energies agreed within 0.13 meV per atom in nine of ten, but about one magnetic run in fifty ended in another state."}, "notes": ["The hull is built from a list of measured and predicted phases of these elements, in the same method. Most of those were relaxed by a learned potential and then loosely by DFT, which in a few left the potential's cell as it was.", "In our tests the cohesive energies of 22 transition metals missed by 0.4 eV per atom on average, and a compound carries its elements' errors in proportion.", "The states at the Fermi level are averaged over about 0.1 eV.", "A label such as Cs1 counts that element's sites, in the structure's order.", "The formation energy is relative to bcc Cs, fcc Ce, fcc Cu and Cl₂ molecules.", "Our list of phases has no other structure of this formula, so none was compared.", "r²SCAN leaves the 4f electron of trivalent Ce at the Fermi level, which can make an insulator a metal. A partly filled 4f shell has several states in r²SCAN, and a calculation can end in one that is up to 0.1 eV per atom above the lowest. r²SCAN binds monovalent Cu in halides too weakly against divalent Cu and the metal, by 0.3 to 0.5 eV for each Cu atom in our tests against measurement. So it makes the real CuCl, CuBr and CuI unstable, and halides with less Cu too stable.", "Without a U, r²SCAN+rVV10 can turn an insulating oxide or halide with moments into a metal.", "r²SCAN+rVV10 can give a metal moments that are too large, or that the real one lacks, and can choose the wrong order.", "The moment on Ce is the spin alone, without the orbital moment, which opposes the spin and is usually larger."], "caution": "Some of these results are doubtful; see the notes after them.", "structure": {"cell": {"a": 7.25, "c": 8.96}, "sites": [["Cs", "1a", 0, 0, 0], ["Cs", "2d", "1/3", "2/3", 0.3187], ["Ce", "1b", 0, 0, 0.5], ["Cu", "2d", "1/3", "2/3", 0.8694], ["Cl", "3e", 0.5, 0, 0], ["Cl", "6i", 0.1748, 0.8252, 0.6757]], "relaxed_in": "r²SCAN+rVV10", "before_relaxation": {"source": "a calculated one from the Alexandria database", "space_group": "P-3m1", "cell": {"a": 7.67, "c": 9.652}, "sites": [["Cs", "1a", 0, 0, 0], ["Cs", "2d", "1/3", "2/3", 0.3577], ["Ce", "1b", 0, 0, 0.5], ["Cu", "2d", "1/3", "2/3", 0.966], ["Cl", "3e", 0.5, 0, 0], ["Cl", "6i", 0.1629, 0.8371, 0.6603]]}}, "values": {"formation_energy_eV_per_atom": -1.953, "energy_above_hull_meV_per_atom": 10, "cohesive_energy_eV_per_atom": 3.74, "band_gap_eV": 0.0, "states_at_fermi_level_per_eV_per_atom": 0.7, "unenhanced_sommerfeld_coefficient_mJ_per_K2_per_mol_of_atoms": 1.66, "density_g_per_cm3": 4.01, "volume_Å3_per_atom": 27.19, "magnetic_order": "ferromagnetic", "kind_of_order_is_decided_in_this_method": false, "net_moment_μB_per_formula_unit": 1.58, "dimensions_of_bonding": 3, "is_polar": false, "nearest_neighbours_Å": {"Cu–Cl": 2.4, "Ce–Cl": 2.7, "Cs–Cl": 3.54}, "neighbours": {"Cs1": "12 Cl (6 at 3.62 and 6 at 3.64 Å) [CsCl₁₂ cuboctahedron]", "Cs2": "12 Cl (3 at 3.54, 6 at 3.63 and 3 at 3.77 Å) [CsCl₁₂ cuboctahedron]", "Ce": "6 Cl at 2.70 Å [CeCl₆ octahedron]", "Cu": "6 Cl (3 at 2.40 and 3 at 2.64 Å) [CuCl₆ octahedron, uneven bonds, angles 81 to 98°]", "Cl1": "2 Cu at 2.40 Å (180° apart) and 4 Cs (2 at 3.54 and 2 at 3.62 Å)", "Cl2": "1 Cu at 2.64 Å, 1 Ce at 2.70 Å and 4 Cs (2 at 3.63, 1 at 3.64 and 1 at 3.77 Å)"}, "lowest_mixture_of_other_formulas": [{"formula": "Cs2CeCl5", "space_group": "Pnma", "share_of_atoms": 0.533, "formation_energy_eV_per_atom": -2.596, "structure_is_by_analogy": true}, {"formula": "CsCu4Cl7", "space_group": "Pmn2_1", "share_of_atoms": 0.24, "formation_energy_eV_per_atom": -1.042, "structure_is_from": "Alexandria"}, {"formula": "Cs3Cu3Cl8", "space_group": "C2/c", "share_of_atoms": 0.187, "formation_energy_eV_per_atom": -1.496, "structure_is_by_analogy": true}, {"formula": "CsCu2Cl3", "space_group": "P-1", "share_of_atoms": 0.04, "formation_energy_eV_per_atom": -1.24, "structure_is_by_analogy": true}], "energy_above_that_mixture_meV_per_atom": 10}, "notes_on_the_results": {"notes": ["DFT reaches this structure both by itself and after a learned potential has taken the relaxation's first steps. No distortion of lower symmetry was looked for, except any that an order of spins or orbitals brings, so the crystal may be unstable against one.", "The crystal's relaxation moved far from the starting structure.", "Through its 6 Cl, Ce shares corners with 6 Cu. Through its 6 Cl, Cu shares corners with 3 Ce and 3 Cu (Cu–Cl–Cu 180°). That count leaves out Cs.", "The CsCu₂Cl₃ in the mixture lies 31 meV per atom below a measured form, which is in space group Cmcm (COD 7246301).", "The magnetic order is undecided, since the lowest states are too close to rank with confidence.", "Its Fermi level lies about 0.1 eV below a gap of about 0.9 eV, with 1 hole between them for every 15 atoms."]}, "run_times": {"relaxation_and_ground_state": ["The learned potential PET-MAD, first guess at the structure, which DFT may not use (15 atoms): 16 s on 4 vCPUs (AMD EPYC).", "r²SCAN+rVV10 single point, 7 runs (15 atoms): from 15 s (4×4×4 k-mesh, light settings) to 59 s (36 k-points, spin-polarised, light settings) on 4 vCPUs (Intel Xeon), summing to 3.8 min.", "r²SCAN+rVV10 single point, 17 runs (spin-polarised): from 10 s (15 atoms, 4×4×4 k-mesh, light settings) to 39 s (60 atoms, 16 k-points, light settings) on 16 vCPUs, summing to 5.6 min.", "r²SCAN+rVV10 relaxation, 3 runs (15 atoms, spin-polarised): from 15 s (36 k-points, 2 steps) to 29 s (100 k-points, 7 steps) on 16 vCPUs (Intel Xeon), summing to 69 s.", "r²SCAN+rVV10 single point with band energies, 2 runs (15 atoms, 288 k-points, spin-polarised): 35 s (bands at 6 k-points) and 52 s (bands at 74 k-points) on 16 vCPUs (Intel Xeon).", "Together these used 2.5 vCPU-hours."]}}